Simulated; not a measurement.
{"formula": "Ni2F5", "space_group": "C2/m", "property": "relaxed structure and formation energy", "method": {"name": "r²SCAN+U (U = 2.4 eV on Ni)", "program": "dft", "known_error": "On oxides and halides with a U in our tests, it missed measured formation enthalpies by 0.03 eV per atom and volumes by 1% on average. Its competing phases and elements may have used any of our builds. Put on one zero, their energies agreed within 0.13 meV per atom in nine of ten, but about one magnetic run in fifty ended in another state."}, "notes": ["The hull is built from a list of measured and predicted phases of these elements, in the same method. Most of those were relaxed by a learned potential and then loosely by DFT, which in a few left the potential's cell as it was.", "The energies of the metals with a U, and of O₂, F₂ and Cl₂, each have a shift that is fitted to measured formation enthalpies.", "In our tests on fluorides of Cr and Co, the method favoured the metal's higher valence by about 0.2 eV per metal atom, which bears on the energy above the hull.", "The states at the Fermi level are averaged over about 0.1 eV.", "A label such as Ni1 counts that element's sites, in the structure's order.", "The formation energy is relative to Ni's fitted energy and F₂'s fitted energy.", "Our list of phases has no other structure of this formula, so none was compared.", "r²SCAN+U can choose the wrong magnetic order, or give one to a crystal that really has none."], "caution": "Some of these results are doubtful; see the notes after them.", "values": {"formation_energy_eV_per_atom": -1.947, "energy_above_hull_meV_per_atom": 99, "band_gap_eV": 0.0, "states_at_fermi_level_per_eV_per_atom": 0.15, "unenhanced_sommerfeld_coefficient_mJ_per_K2_per_mol_of_atoms": 0.36, "density_g_per_cm3": 4.43, "volume_Å3_per_atom": 11.38, "magnetic_order": "ferromagnetic", "kind_of_order_is_decided_in_this_method": false, "net_moment_μB_per_formula_unit": 3.0, "dimensions_of_bonding": 3, "is_polar": false, "nearest_neighbours_Å": {"Ni–F": 1.79}, "neighbours": {"Ni1": "6 F (2 at 1.79, 2 at 1.82 and 2 at 1.96 Å) [NiF₆ octahedron]", "Ni2": "6 F (2 at 1.90 and 4 at 2.16 Å, the nearest two 180° apart) [NiF₆ octahedron, uneven bonds, angles 68 to 112°]", "F1": "2 Ni at 1.79 Å (180° apart)", "F2": "3 Ni (1 at 1.96 and 2 at 2.16 Å)", "F3": "2 Ni at 1.82 and 1.90 Å (152° apart)"}, "shortest_distances_of_other_pairs_Å": {"Ni–Ni": 3.58}, "lowest_mixture_of_other_formulas": [{"formula": "NiF3", "space_group": "R-3", "share_of_atoms": 0.571, "formation_energy_eV_per_atom": -1.849, "structure_is_from": "the Materials Project"}, {"formula": "NiF2", "space_group": "P4_2/mnm", "share_of_atoms": 0.429, "formation_energy_eV_per_atom": -2.309, "structure_is_from": "the Materials Project"}], "energy_above_that_mixture_meV_per_atom": 99}, "structure": {"cell": {"a": 9.138, "b": 3.576, "c": 6.198, "beta": 128.13}, "sites": [["Ni", "2a", 0, 0, 0], ["Ni", "2d", 0, 0.5, 0.5], ["F", "2b", 0, 0.5, 0], ["F", "4i", 0.0449, 0, 0.3536], ["F", "4i", 0.2492, 0, 0.1755]], "relaxed_in": "r²SCAN+U (U = 2.4 eV on Ni)", "before_relaxation": {"source": "a calculated one from the Open Quantum Materials Database", "space_group": "P-1", "cell": {"a": 3.636, "b": 4.534, "c": 5.077, "alpha": 91.39, "beta": 103.17, "gamma": 111.27}, "sites": [["Ni", "1a", 0, 0, 0], ["Ni", "1g", 0, 0.5, 0.5], ["F", "1d", 0.5, 0, 0], ["F", "2i", 0.1327, 0.38, 0.8313], ["F", "2i", 0.2321, 0.2423, 0.3672]]}}, "notes_on_the_results": {"notes": ["DFT reaches this structure both by itself and after a learned potential has taken the relaxation's first steps. No distortion of lower symmetry was looked for, except any that an order of spins or orbitals brings, so the crystal may be unstable against one.", "The crystal's relaxation began in space group P-1 with 7 atoms in the primitive cell, and ended within 0.03 Å of the higher symmetry of space group C2/m.", "Through its 6 F, Ni1 shares corners with 8 Ni (Ni–F–Ni 120 to 180°). Through its 6 F, Ni2 shares edges with 2 Ni, and corners with 6 Ni (Ni–F–Ni 120 to 152°).", "The magnetic order is undecided, since the lowest states are too close to rank with confidence.", "Occupations of the d shells' natural orbitals, out of 1 for each spin, with U = 2.4 eV on Ni: Ni1, majority 1.00 × 3, 0.94, 0.63 and minority 1.00 × 3, 0.22, 0.18; Ni2, majority 1.00 × 4, 0.95 and minority 1.00 × 3, 0.12, 0.07.", "The electrons with a U may settle in several states, and this is the lowest that a search found in this cell.", "It has no gap, as the valence and conduction bands overlap, by at least 0.49 eV.", "The crystal comes out as a metal with its U, which suits insulators: a U favours moments, and an order of charges or orbitals that would open a gap can be missed."]}, "run_times": {"relaxation_and_ground_state": ["The learned potential PET-OMat, first guess at the structure, which DFT may not use (7 atoms): 12 s on 4 vCPUs (AMD EPYC).", "r²SCAN+U single point, 17 runs (7 atoms): from 7 s (72 k-points, spin-polarised, light settings) to 31 s (108 k-points, spin-polarised) on 4 vCPUs (AMD EPYC), summing to 4.5 min.", "r²SCAN+U single point, 16 runs (spin-polarised): from 7 s (14 atoms, 112 k-points, light settings) to 87 s (28 atoms, 288 k-points) on 16 vCPUs (AMD EPYC), summing to 6.5 min.", "r²SCAN+U search for the lowest filling of the orbitals, 4 runs (7 atoms, 36 k-points, spin-polarised, light settings): 10 to 52 s each on 4 vCPUs (AMD EPYC), summing to 94 s.", "r²SCAN+U relaxation, 18 runs (spin-polarised): from 12 s (7 atoms, 240 k-points, 2 steps) to 89 s (28 atoms, 288 k-points, 2 steps) on 16 vCPUs (AMD EPYC), summing to 13 min.", "r²SCAN+U single point with band energies, 5 runs (7 atoms, 1,152 k-points, spin-polarised): from 19 s (bands at 30 k-points) to 32 s (bands at 710 k-points) on 16 vCPUs (AMD EPYC), summing to 2.0 min.", "Together these used 6.0 vCPU-hours."]}}